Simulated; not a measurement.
{"formula": "Cs2TeSe4", "space_group": "C2/m", "property": "band gap under pressure", "method": {"name": "r²SCAN+rVV10, from cells of slightly less and more volume with the shape and atoms relaxed, at 0 K", "program": "dft", "known_error": "In our tests of r²SCAN on nine mostly stiff crystals without moments, the gap's dE/d ln V was on average 1.0 eV from the measured one and its dE/dP 7 meV per GPa, though a soft crystal's error per GPa can be many times that."}, "notes": ["The slopes leave out spin–orbit coupling, which can change them.", "The remaining notes are on the crystal's structure and ground state.", "Without spin–orbit coupling, a narrow gap in r²SCAN+rVV10 of a compound of Sb, Te, Hg or Tl can be too wide as well as too narrow."], "caution": "Some of these results are doubtful; see the notes after them.", "structure": {"cell": {"a": 11.642, "b": 8.8, "c": 5.343, "beta": 116.09}, "sites": [["Cs", "4i", 0.3243, 0, 0.6642], ["Te", "2a", 0, 0, 0], ["Se", "8j", 0.0791, 0.2292, 0.7344]], "relaxed_in": "r²SCAN+rVV10", "starting_structure": "a calculated one, made by putting other elements into a structure from the Materials Project or the Crystallography Open Database and relaxing it with the learned potential PET-OMat"}, "values": {"gap_slope_with_pressure_meV_per_GPa": -11.6, "gap_slope_with_log_volume_eV": 0.2, "least_direct_gap_slope_with_log_volume_eV": -0.25, "hydrostatic_bulk_modulus_GPa": 17.4}, "ground_state": {"method": "r²SCAN+rVV10", "program": "dft", "energy_above_hull_meV_per_atom": 0, "band_gap_eV": 1.17, "band_gap_with_spin_orbit_eV": 1.15, "magnetic_order": "none"}, "notes_on_the_results": {"notes": ["With 2% less and more volume (steps of 0.02 in ln V), and the shape and atoms relaxed, the pressure changes by +0.37 and −0.33 GPa, which is a bulk modulus of 17.4 GPa. Each 1% of volume changes a by 0.33%, b by 0.27% and c by 0.21%, and the angles too.", "The r²SCAN+rVV10 gap changes by −5 meV when squeezed and by +3 meV when stretched, so dE/d ln V is 0.20 eV and dE/dP is −11.6 meV per GPa.", "The least direct gap changes by +5 meV when squeezed and by −5 meV when stretched, so its dE/d ln V is −0.25 eV and its dE/dP is 14.2 meV per GPa.", "A slope of under 1 eV in the volume is within the method's error, so even its sign is unsure."]}, "run_times": {"this_property": ["r²SCAN+rVV10 relaxation in a fixed cell, 9 runs (7 atoms, 175 k-points): from 4 s (1 step) to 20 s (5 steps) on 16 vCPUs, summing to 1.8 min.", "r²SCAN+rVV10 single point with band energies, 3 runs (7 atoms): from 19 s (45 k-points, bands at 61 k-points) to 20 s (36 k-points, bands at 63 k-points) on 4 vCPUs (Intel Xeon), summing to 58 s.", "Together these used 32 vCPU-minutes."]}}